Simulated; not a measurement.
{"formula": "ScAuSi", "space_group": "P-6m2", "property": "surface energy and work function", "of": {"face": "(1 0 -1 1)", "terminations": ["half a plane of Au, with Si at 1.34 Å beneath it as cut", "half a plane of Au, with Sc at 0.16 Å beneath it as cut"]}, "method": {"name": "r²SCAN on a slab", "program": "dft", "known_error": "In our r²SCAN tests, work functions were 0.2 eV too low on average and up to 0.7 (37 faces of 16 crystals), and five elements' mean surface energies within 21% of measurement; compounds' are untested."}, "notes": ["The surface stress is rough: in our test on one face of a metal, it went from 0.8 to 1.9 N/m with the mesh and the thickness.", "The cut leaves half of one plane on each side, and a face that ends in a whole plane can have very different values.", "The cut breaks 18.3 Sc–Au (2.85 to 3.13 Å), 15.2 Sc–Si (2.81 to 3.17 Å), 7.6 Au–Si (2.50 Å), 3.0 Sc–Sc (3.43 Å) and 1.5 Au–Au (2.95 Å) bonds per nm², for the two new faces together.", "The slab's two sides differ, so its energy and stress are their means, and any pair of numbers is in the order of the terminations.", "The slab is bare and stoichiometric. A learned potential (PET-OMat) chose its cut and starting positions, from which r²SCAN relaxed it, with its middle held. A reconstruction may have been missed, and no other thickness was tried.", "The values leave out spin–orbit coupling."], "values": {"mean_surface_energy_J_per_m2": 1.57, "work_function_eV": [3.69, 3.6], "mean_tensile_surface_stress_averaged_over_directions_N_per_m": 0.5, "outer_atoms_move_out_from_slab_middle_A": [{"Au": -0.39}, {"Au": -0.3}]}, "structure": {"cell": {"a": 4.222, "c": 6.87}, "sites": [["Sc", "1a", 0, 0, 0], ["Sc", "1b", 0, 0, 0.5], ["Au", "2h", "1/3", "2/3", 0.2146], ["Si", "2i", "2/3", "1/3", 0.296]], "relaxed_in": "r²SCAN", "starting_structure": "a measured one from the Crystallography Open Database", "slab": {"atoms": 60, "thickness_A": 16.1, "surface_cell": {"a": 8.06, "b": 8.44, "gamma": 105.2}}}, "ground_state": {"method": "r²SCAN", "program": "dft", "energy_above_hull_meV_per_atom": 0, "magnetic_order": "none"}, "notes_on_the_results": {"notes": ["Another cut of this face gives 1.54 J/m², as the mean of its two sides.", "The remaining notes are on the crystal's structure and ground state.", "Spin–orbit coupling takes the ground state's density of states at the Fermi level from 0.12 to 0.15 per eV per atom."]}, "run_times": {"this_property": ["The learned potential PET-OMat, first guess at the structure, which DFT may not use (6 atoms): 7 s on 4 vCPUs (Intel Xeon).", "The learned potential PET-OMat, screening and relaxations of candidate slabs, 4 runs (at most 112 atoms): from 32 s (1 face) to 3.6 min (12 faces) on 16 vCPUs (AMD EPYC), summing to 6.0 min.", "r²SCAN relaxation in a fixed cell, 5 runs (cell with vacuum): from 11 s (12 atoms, 81 k-points, 5 steps) to 4.2 min (60 atoms, 25 k-points, 7 steps) on 16 vCPUs (AMD EPYC), summing to 7.4 min.", "r²SCAN single point, 4 runs: from 25 s (12 atoms, 169 k-points, cell with vacuum) to 1.9 min (6 atoms, 1,911 k-points) on 4 vCPUs (AMD EPYC), summing to 4.1 min.", "r²SCAN single point, 5 runs: from 33 s (24 atoms, 104 k-points, cell with vacuum) to 4.4 min (60 atoms, 49 k-points, cell with vacuum) on 16 vCPUs (AMD EPYC), summing to 8.4 min.", "Together these used 6.1 vCPU-hours.", "These runs were for 5 cuts of its faces together."]}}